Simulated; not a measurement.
{"formula": "Zr2Pt2Zn3", "space_group": "C2/m", "property": "orbital make-up of the electronic states", "method": {"name": "r²SCAN, with Löwdin's projections of the states", "program": "our DFT code", "known_error": "In our tests on 61 crystals, our DFT code and VASP agreed within 0.05 eV on a centre and 1 point on a share nine times in ten, but another choice of orbitals often changes a share by 10 to 60% of itself, and typically moves a centre by 0.1 eV, or by 0.3 for an early metal's d and 0.7 for a metal's p."}, "notes": ["Our DFT code projects the states on free atoms' orbitals, made orthogonal by Löwdin's method, and our own script averages over energy, so counts and shares are approximate.", "A shell's centre is the mean energy of the middle 80% of its filled states, over all its element's atoms, and its marks are the means around their 10% and 90% points. Its count includes its share of the bonds, so a formally empty shell has one too.", "In our tests against measurement (in arXiv:1505.05245 and arXiv:2007.11150), r²SCAN put the d states of Zn and Cd 1.6 to 3.2 eV too high.", "Energies are from the Fermi level, and states are counted down to −12 eV, or −17 for Zr 4d and Zn 3d. A shell may have gaps between its marks, so its centre is a mean and needn't be a level. Weight in a distant band can pull a mark far out, and the centre too.", "Densities of states are of both spins, and are converged to about 5%, except beside narrow peaks and in dips. Those at the Fermi level are averaged over about 0.1 eV, so beside a steep edge they take in its tail.", "The rest of the states lies in shells that aren't named, such as most elements' outer s, or in no orbital, as between the atoms. Most metals' empty p shells aren't projected on, so their neighbours' counts and shares take in part of that weight.", "These states are calculated without spin–orbit coupling, which would split Pt 5d."], "values": {"filled_shells": {"Zr 4d": {"electrons_per_atom": 3.3, "centre_eV": -2.4, "lower_mark_eV": -5.9, "upper_mark_eV": -0.3}, "Pt 5d": {"electrons_per_atom": 9.0, "centre_eV": -3.94, "lower_mark_eV": -5.6, "upper_mark_eV": -2.5}, "Zn 3d": {"electrons_per_atom": 9.9, "centre_eV": -7.46, "lower_mark_eV": -7.9, "upper_mark_eV": -6.8}}, "states_at_the_fermi_level_per_eV_per_atom": 0.46, "mean_states_per_eV_per_atom_in_ranges_from_the_fermi_level": {"−1.5 to 0 eV": 0.54, "−0.3 to 0 eV": 0.57, "0 to 0.3 eV": 0.37, "0 to 1.5 eV": 0.46}, "shares_at_the_fermi_level_percent": {"Zr 4d": 55, "Pt 5d": 11, "Zn 3d": 1, "the rest": 33}, "states_at_the_fermi_level_per_eV_per_atom_of_its_element": {"Zr 4d": 0.89, "Pt 5d": 0.17, "Zn 3d": 0.011}}, "structure": {"cell": {"a": 9.339, "b": 4.279, "c": 6.308, "beta": 110.23}, "sites": [["Zr", "4i", 0.3507, 0, 0.2336], ["Pt", "4i", 0.3498, 0, 0.7988], ["Zn", "2a", 0, 0, 0], ["Zn", "4i", 0.1102, 0, 0.4348]], "relaxed_in": "r²SCAN", "starting_structure": "a calculated one from the Alexandria database"}, "ground_state": {"method": "r²SCAN", "program": "our DFT code", "energy_above_hull_meV_per_atom": 16, "magnetic_order": "none"}, "notes_on_the_results": {"notes": ["Within 1.5 eV of the Fermi level the density of states, per eV and atom and averaged over about 0.1 eV, is highest (0.66) at −0.30 eV. Within 1.5 eV of the Fermi level it is lowest (0.30) at +0.30 eV."]}, "run_times": {"this_property": ["Our DFT code, r²SCAN single point with density of states (7 atoms, 486 k-points, 3,179-point k-mesh for the density of states): 32 s on 16 vCPUs (AMD EPYC)."]}}